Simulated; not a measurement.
{"formula": "MgZnGa", "space_group": "P-6m2", "property": "electric field gradients and quadrupole couplings", "method": {"name": "r²SCAN", "program": "dft", "known_error": "In our tests on 74 crystals, 83 quadrupole couplings of various elements lay typically 10% from the measured ones, and within 25% four times in five, though small ones can be far off."}, "notes": ["The gradients are for atoms at rest. Vzz is the tensor's principal value of largest size. A coupling is the size of eQVzz/h, for the isotope's tabulated quadrupole moment Q (Stone, IAEA, INDC(NDS)-0833, 2021)."], "caution": "Some of these results are doubtful; see the notes after them.", "structure": {"cell": {"a": 4.301, "c": 3.266}, "sites": [["Mg", "1a", 0, 0, 0], ["Zn", "1d", "1/3", "2/3", 0.5], ["Ga", "1f", "2/3", "1/3", 0.5]], "relaxed_in": "r²SCAN", "starting_structure": "a calculated one from the Alexandria database"}, "values": {"sites": {"Mg": {"Vzz_1e21_V_per_m2": 0.18, "asymmetry": 0.0, "isotope": "25Mg", "quadrupole_coupling_size_MHz": 0.867, "highest_NQR_line_MHz": 0.26}, "Zn": {"Vzz_1e21_V_per_m2": 6.77, "asymmetry": 0.0, "isotope": "67Zn", "quadrupole_coupling_size_MHz": 20.0, "highest_NQR_line_MHz": 5.99}, "Ga": {"Vzz_1e21_V_per_m2": 10.1, "asymmetry": 0.0, "Vzz_axis": "along c", "isotope": "69Ga", "quadrupole_coupling_size_MHz": 41.8, "highest_NQR_line_MHz": 20.9}}}, "ground_state": {"method": "r²SCAN", "program": "dft", "energy_above_hull_meV_per_atom": 46, "magnetic_order": "none"}, "notes_on_the_results": {"notes": ["By Löwdin's projections, Ga's p orbital along the axis of Vzz holds 0.89 electrons, and the two across it 1.26 each on average. These counts move charge from anions to cations, so they compare only between sites with like neighbours, and to about 0.03 electron. In our tests such counts followed large changes of a gradient, but not always those of about 10%.", "At Mg and Zn, a coarser mesh of k-points may change the gradient by up to a quarter, or by 0.04 × 10²¹ V/m² where it is small.", "The remaining notes are on the crystal's structure and ground state.", "Another structure of this formula, one from Alexandria in space group C2/m, lies 7 meV per atom below the crystal."]}, "run_times": {"this_property": ["r²SCAN single point with electric field gradients (3 atoms, 22,984 k-points): 13 s on 16 vCPUs (AMD EPYC).", "r²SCAN single point with electric field gradients (3 atoms, 9,025 k-points): 11 s on 4 vCPUs (AMD EPYC).", "r²SCAN single point (3 atoms, 4,725 k-points): 10 s on 4 vCPUs (AMD EPYC).", "Together these used 4.9 vCPU-minutes."]}}